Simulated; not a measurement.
{"property": "hyperfine couplings of a paramagnetic defect, as ESR and ENDOR would see them", "host": "monoclinic HfO₂", "formula": "HfO2", "defect": "Te on a site of O", "symbol": "Te_O", "charge": -1, "spin_S": "1/2", "lies_on": "site 2 of O's 2 kinds (3 Hf at a mean 2.08 Å in the crystal)", "method": "Every coupling is calculated by DFT, and not measured, in the plane-wave PAW program VASP 6.6.1 (a patched build), with the tensors as in Szász, Hornos, Marsman and Gali (Phys. Rev. B 88, 075202). Each is under its method's name: the screened hybrid HSE06; DD-PBE0, an unscreened hybrid with a share of 1/ε∞ = 0.22 of exact exchange (with ε∞ from r²SCAN in our DFT code); the meta-GGA r²SCAN; or the GGA PBEsol. With less exact exchange a trapped carrier tends to spread further. The cell has 144 sites, on r²SCAN's lattice from our DFT code, with the Γ point alone, a cutoff of 400 eV and the PAW files Hf_sv, O and Te_GW. The starting structure and the spin came from an earlier search over sites, shapes and spins, in r²SCAN and HSE06 in our DFT code. HSE06 relaxed it at that spin, aiming at forces under 0.05 eV/Å. Each method was then made self-consistent at that one structure and spin, from HSE06's orbitals. The contact term includes VASP's perturbative term for the core's polarisation at O, which VASP finds with a GGA's potential in every method. It leaves out the frozen core's polarisation at Hf and Te. No quadrupole coupling is given for Hf, as the field gradient there depends too much on the PAW file or on spin–orbit coupling. The calculation is scalar-relativistic, with no spin–orbit coupling, and so has no g shift and no orbital term. It has no vibrations either. Nuclear spins, moments and abundances are from EasySpin's table, after Stone (IAEA INDC(NDS)-0658 and 0650).", "lab_check": "Couplings of a host's own d metal, or of a guest like it, with spin in its d shell are hardly checked, and may be as poor as those of other transition metals. For transition-metal guests' own nuclei, the method missed its check against 28 measured couplings: HSE06's median error in a coupling's size was 39%, with 8 within 30%. DD-PBE0's was 39%, r²SCAN's 51% and PBEsol's 48%. Even the 16 d³ and d⁵ ions of V to Fe, which have little orbital moment, were all too small in size in HSE06, by 30 to 57%. The 5 d⁷ and d⁸ ions of Co, Ni and Cu, whose orbital term is left out, were all too large, by 15 to 216%. For nuclei other than transition-metal guests' own, the method passed its check against 73 measured couplings of 45 centres: HSE06's median error in a coupling's size was 7%, with 65 within 30%. DD-PBE0's was 7%, r²SCAN's 10% and PBEsol's 19%. HSE06's median error in 16 measured quadrupole couplings' sizes was 8%, and 58 of 71 centres had the point group of their source's model. Signs weren't checked, and many of the measured values were read from abstracts or from others' tables. Another 8 measured centres have no finished calculation.", "known_error": "In tests in HSE06 on a few centres, the largest coupling of the atom with the most spin changed by up to 7% in a cell twice as large (5 centres, in SiC, AlN, Si₃N₄ and HfO₂), by up to 3% with a higher cutoff and finer grids (9 centres), and by under 1% when relaxed further (10). In the first two of those tests, weaker couplings changed by up to 11% and 6%. All of those were at the Γ point. For five more centres in smaller cells of InGaZnO₄, In₂O₃ and ZnO, three of them at a mean-value point, the higher cutoff and finer grids changed none by over 4%. In narrower gaps the spin reaches further, and the errors are larger: for Se⁺ in Si, in PBEsol, 512 sites on a mesh changed the nearest Si's coupling by about 20%, and a weaker one by over a factor of two. Each PAW file was tested on a few small radicals or free ions, against all-electron X2C in PySCF in the same functional, with the coupling's operator by our own code. Each isotope below has VASP's error in a for the worst test with s-like spin, and for the worst with pure p or d spin, whose a comes from polarisation alone, where there was such a test. Those errors are percentages of the all-electron HSE06 value, and a positive one lies on the side away from zero. With p or d spin, much of r²SCAN's and PBEsol's difference from HSE06 in a is this error in the core's treatment, so b and the atoms' spins compare the functionals more fairly. The field gradients weren't tested in that way. Quadrupole couplings of B, Zn, Ga, Ge and In may be somewhat off. Searching 47 defects again, with three times the random moves, found a state that was over 0.1 eV lower at 5 of their 154 stable charges (3%), all in oxides.", "definitions": "Couplings are for H = S·A·I, with the state's whole spin S, and include the sign of the isotope's magnetic moment. The isotropic part a is the contact term. The axial part b is half of the dipolar principal value of largest size, so an axial tensor has a + 2b along its axis and a − b across it. At g = 2, 28.0 MHz splits a line by 1 mT. Vzz is the electric field gradient's principal value of largest size, and η is |Vxx − Vyy|/|Vzz|. In the methods other than HSE06, b and Vzz are from the principal values whose axes lie nearest to HSE06's. An atom's spin is the net spin, in electrons, of all the space that is nearer to it than to any other atom, so a vacancy's is shared among its neighbours. The parts by angular momentum are those within its PAW sphere, which misses much of a diffuse orbital and can take in some of a neighbour's. Places are in Å from the defect's middle. They and the axes are in the Cartesian frame of the primitive cell below. A small v is a vacancy.", "notes": ["Spin lies in the d shell of Hf. Except in high-spin d⁵ and octahedral d³, the missing orbital term can change its couplings by up to a factor of three, or even their sign.", "A list of an atom's neighbours stops at twelve, so more can lie within its range of lengths."], "structure_in_HSE06": {"in_words": "One Te lies 0.90 Å from a 3-fold site of O, with 4 Hf at 2.58 to 2.91 Å and 8 O at 2.68 to 3.02 Å.", "atoms_as_element_x_y_z_spin": ["Te 0.00 0.00 0.00 0.01", "Hf 2.36 0.89 -0.55 0.36", "Hf -1.23 -2.27 0.05 0.00", "O 0.96 2.50 0.13 0.05", "Hf -0.53 0.29 -2.72 0.01", "O -0.51 -1.64 2.22 0.00", "O -2.12 -0.96 -1.72 0.00", "Hf -1.41 0.18 2.54 0.00", "O -1.69 1.87 -1.53 0.00", "O 2.71 -0.76 0.92 0.01", "O -2.15 1.70 1.16 0.00"]}, "spin_on_all_atoms_by_element": {"HSE06": {"Hf": 0.68, "O": 0.31, "Te": 0.01}, "DD-PBE0": {"Hf": 0.68, "O": 0.31, "Te": 0.01}, "r²SCAN": {"Hf": 0.68, "O": 0.31, "Te": 0.01}, "PBEsol": {"Hf": 0.66, "O": 0.33, "Te": 0.01}}, "isotopes": {"¹²⁵Te": {"I": "1/2", "γ/2π_MHz/T": -13.545, "natural_abundance_percent": 7.07, "tests_on_radicals": {"with s-like spin": {"all_electron_a_in_HSE06_MHz": -3150, "VASP's_error_percent": {"HSE06": -4, "r²SCAN": -17, "PBEsol": 0}}, "with pure p spin": {"all_electron_a_in_HSE06_MHz": 307, "VASP's_error_percent": {"HSE06": 92, "r²SCAN": 212, "PBEsol": 50}}, "VASP's_error_in_b_in_HSE06_percent": 3}}, "¹⁷⁷Hf": {"I": "7/2", "γ/2π_MHz/T": 1.728, "Q_barn": 3.37, "natural_abundance_percent": 18.6, "tests_on_radicals": {"with pure d spin": "none", "with s-like spin": {"all_electron_a_in_HSE06_MHz": 511, "VASP's_error_percent": {"HSE06": 10, "r²SCAN": 10, "PBEsol": 12}}, "VASP's_error_in_b_in_HSE06_percent": -7}}, "¹⁷O": {"I": "5/2", "γ/2π_MHz/T": -5.774, "Q_barn": -0.0256, "natural_abundance_percent": 0.038, "tests_on_radicals": {"with s-like spin": {"all_electron_a_in_HSE06_MHz": -275, "VASP's_error_percent": {"HSE06": 3, "r²SCAN": 15, "PBEsol": 6}}, "with pure p spin": {"all_electron_a_in_HSE06_MHz": -58.8, "VASP's_error_percent": {"HSE06": 5, "r²SCAN": 69, "PBEsol": 19}}, "VASP's_error_in_b_in_HSE06_percent": 2}}}, "about_the_shells": "No symmetry was imposed on the runs. The approximate point group has those of the crystal's operations that keep the nearby atoms within 0.07 Å (0.2 Å in a flexible network, if its bonds match), and the main spins and their couplings within 15%, in HSE06 or on a mesh if one was run. Spins and tensors are averaged over it, since the supercell and its k-point often have less symmetry than the defect. Where they split like nuclei by more than that, the group found is too low. A shell is the nuclei of one element that lie about as far from the defect's middle and whose principal values match within about 5% of the largest, by symmetry or by chance. Its values are their mean, and its place, neighbours and axis are those of one of them. Only the defect's own atoms, those with the most spin and the most strongly coupled are given, and none that lies nearly as close to the defect's image in the next cell. The values are for one frozen structure, whose spin can be gathered on fewer atoms than ESR finds. A real centre that hops or tunnels between like distortions shows their average, and one on another of the host's sites may differ.", "approximate_point_group": "C1", "shells": [{"nucleus": "¹²⁵Te", "count": 1, "role": "the defect's own", "place_Å": "0.00 0.00 0.00", "from_the_nearest_atom_with_the_most_spin_Å": 2.58, "neighbours": "4 Hf at 2.58 to 2.91 Å and 4 O at 2.68 to 2.95 Å", "spin_on_each_atom": {"HSE06": 0.01, "DD-PBE0": 0.011, "r²SCAN": 0.01, "PBEsol": 0.012}, "spin_in_its_sphere_in_HSE06": {"s": -0.001, "p": -0.007, "d": 0.008}, "isotropic_a_MHz": {"HSE06": 85.2, "DD-PBE0": 82.3, "r²SCAN": 64.2, "PBEsol": 58.9}, "axial_b_MHz": {"HSE06": 4.91, "DD-PBE0": 4.73, "r²SCAN": 4.31, "PBEsol": 3.72}, "principal_values_in_HSE06_MHz": [95.0, 81.2, 79.3], "axis_of_b_in_HSE06": "1.00 0.05 -0.08"}, {"nucleus": "¹⁷⁷Hf", "count": 1, "role": "the one with the most spin in HSE06", "place_Å": "2.36 0.89 -0.55", "neighbours": "6 O at 2.10 to 2.24 Å and 1 Te at 2.58 Å", "spin_on_each_atom": {"HSE06": 0.363, "DD-PBE0": 0.357, "r²SCAN": 0.331, "PBEsol": 0.283}, "spin_in_its_sphere_in_HSE06": {"s": 0.002, "p": 0.003, "d": 0.327}, "isotropic_a_MHz": {"HSE06": -26.4, "DD-PBE0": -23.3, "r²SCAN": -25.1}, "axial_b_MHz": {"HSE06": -7.52, "DD-PBE0": -7.6, "r²SCAN": -5.49, "PBEsol": -6.51}, "principal_values_in_HSE06_MHz": [-41.5, -24.0, -13.8], "axis_of_b_in_HSE06": "0.74 -0.16 0.65"}, {"nucleus": "¹⁷⁷Hf", "count": 1, "place_Å": "4.14 3.29 -0.06", "from_the_nearest_atom_with_the_most_spin_Å": 3.03, "neighbours": "7 O at 2.04 to 2.28 Å", "spin_on_each_atom": {"HSE06": 0.173, "DD-PBE0": 0.172, "r²SCAN": 0.171, "PBEsol": 0.155}, "spin_in_its_sphere_in_HSE06": {"s": 0.001, "p": 0.003, "d": 0.148}, "isotropic_a_MHz": {"HSE06": -21.6, "DD-PBE0": -20.3, "r²SCAN": -27.8, "PBEsol": -12.3}, "axial_b_MHz": {"HSE06": 5.97, "DD-PBE0": 6.1, "r²SCAN": 5.42, "PBEsol": 5.72}, "principal_values_in_HSE06_MHz": [-30.9, -24.2, -9.62], "axis_of_b_in_HSE06": "0.96 0.29 0.03"}, {"nucleus": "¹⁷O", "count": 1, "place_Å": "3.81 1.91 -1.67", "from_the_nearest_atom_with_the_most_spin_Å": 2.1, "neighbours": "4 Hf at 2.10 to 2.27 Å", "spin_on_each_atom": {"HSE06": 0.077, "DD-PBE0": 0.077, "r²SCAN": 0.074, "PBEsol": 0.071}, "spin_in_its_sphere_in_HSE06": {"p": 0.015}, "isotropic_a_MHz": {"HSE06": 1.46, "DD-PBE0": 1.38, "r²SCAN": -3.45, "PBEsol": 2.33}, "core's_part_of_a_in_HSE06_MHz": 2.95, "axial_b_MHz": {"HSE06": -6.82, "DD-PBE0": -6.79, "r²SCAN": -6.41, "PBEsol": -5.9}, "principal_values_in_HSE06_MHz": [-12.2, 9.86, 6.69], "axis_of_b_in_HSE06": "-0.46 0.72 0.52", "quadrupole_coupling_eQVzz/h_MHz": {"HSE06": -0.52, "DD-PBE0": -0.52, "r²SCAN": -0.47, "PBEsol": -0.44}, "η_in_HSE06": 0.46}, {"nucleus": "¹⁷⁷Hf", "count": 1, "place_Å": "3.71 0.21 2.56", "from_the_nearest_atom_with_the_most_spin_Å": 3.45, "neighbours": "7 O at 2.05 to 2.24 Å", "spin_on_each_atom": {"HSE06": 0.011, "DD-PBE0": 0.011, "r²SCAN": 0.013, "PBEsol": 0.014}, "spin_in_its_sphere_in_HSE06": {"d": 0.01}, "isotropic_a_MHz": {"HSE06": 8.68, "DD-PBE0": 8.65, "r²SCAN": 6.24, "PBEsol": 7.01}, "axial_b_MHz": {"HSE06": -0.3, "DD-PBE0": -0.3, "r²SCAN": -0.29, "PBEsol": -0.36}, "principal_values_in_HSE06_MHz": [9.12, 8.83, 8.08], "axis_of_b_in_HSE06": "0.47 0.61 0.64"}, {"nucleus": "¹⁷⁷Hf", "count": 1, "place_Å": "4.57 5.39 -2.68", "from_the_nearest_atom_with_the_most_spin_Å": 5.45, "neighbours": "7 O at 2.05 to 2.28 Å", "spin_on_each_atom": {"HSE06": 0.005, "DD-PBE0": 0.005, "r²SCAN": 0.006, "PBEsol": 0.007}, "spin_in_its_sphere_in_HSE06": {"d": 0.004}, "isotropic_a_MHz": {"HSE06": 8.7, "DD-PBE0": 8.98, "r²SCAN": 8.49, "PBEsol": 10.7}, "axial_b_MHz": {"HSE06": -0.24, "DD-PBE0": -0.25, "r²SCAN": -0.25, "PBEsol": -0.32}, "principal_values_in_HSE06_MHz": [9.08, 8.81, 8.22], "axis_of_b_in_HSE06": "0.75 0.00 0.66"}, {"nucleus": "¹⁷O", "count": 1, "place_Å": "0.96 2.50 0.13", "from_the_nearest_atom_with_the_most_spin_Å": 2.24, "neighbours": "3 Hf at 2.05 to 2.24 Å", "spin_on_each_atom": {"HSE06": 0.046, "DD-PBE0": 0.046, "r²SCAN": 0.043, "PBEsol": 0.042}, "spin_in_its_sphere_in_HSE06": {"p": 0.002}, "isotropic_a_MHz": {"HSE06": -2.01, "DD-PBE0": -2.21, "r²SCAN": -5.72, "PBEsol": -1.46}, "core's_part_of_a_in_HSE06_MHz": 0.43, "axial_b_MHz": {"HSE06": -2.26, "DD-PBE0": -2.23, "r²SCAN": -1.93, "PBEsol": -1.63}, "principal_values_in_HSE06_MHz": [-6.54, 0.94, -0.44], "axis_of_b_in_HSE06": "0.39 0.82 -0.41", "quadrupole_coupling_eQVzz/h_MHz": {"HSE06": 1.99, "DD-PBE0": 1.95, "r²SCAN": 1.82, "PBEsol": 1.58}, "η_in_HSE06": 0.85}, {"nucleus": "¹⁷O", "count": 1, "place_Å": "3.20 1.77 1.20", "from_the_nearest_atom_with_the_most_spin_Å": 2.13, "neighbours": "4 Hf at 2.13 to 2.21 Å", "spin_on_each_atom": {"HSE06": 0.043, "DD-PBE0": 0.043, "r²SCAN": 0.041, "PBEsol": 0.039}, "spin_in_its_sphere_in_HSE06": {"p": 0.004}, "isotropic_a_MHz": {"HSE06": 0.95, "DD-PBE0": 0.88, "r²SCAN": -2.25, "PBEsol": 1.55}, "core's_part_of_a_in_HSE06_MHz": 0.87, "axial_b_MHz": {"HSE06": -3.22, "DD-PBE0": -3.2, "r²SCAN": -3.05, "PBEsol": -2.79}, "principal_values_in_HSE06_MHz": [-5.48, 5.11, 3.23], "axis_of_b_in_HSE06": "-0.04 -0.58 0.81", "quadrupole_coupling_eQVzz/h_MHz": {"HSE06": -1.06, "DD-PBE0": -1.06, "r²SCAN": -1.08, "PBEsol": -1.0}, "η_in_HSE06": 0.83}], "agreement_between_methods": {"about": "Each is against HSE06. The overlap is 1 − Σ|s − s′|/Σ(|s| + |s′|) over all atoms, and is 1 where their spins are the same. The counts and the mean are over the shells above that have a principal value of 5 MHz or more in HSE06, and the mean is of the changes' sizes, in the principal value whose axis lies nearest to that of HSE06's largest. DD-PBE0 has nearly HSE06's share of exact exchange in this host, so their agreement is little test.", "DD-PBE0": {"overlap_of_the_atoms'_spins": 0.99, "shells_with_the_same_sign_of_a": "8 of 8", "same_strongest_shell": true, "mean_change_in_the_largest_principal_value_percent": 3}, "r²SCAN": {"overlap_of_the_atoms'_spins": 0.95, "shells_with_the_same_sign_of_a": "6 of 8", "same_strongest_shell": true, "mean_change_in_the_largest_principal_value_percent": 27}, "PBEsol": {"overlap_of_the_atoms'_spins": 0.89, "shells_with_the_same_sign_of_a": "8 of 8", "same_strongest_shell": true, "mean_change_in_the_largest_principal_value_percent": 29}}, "host_crystal": {"space_group": "P2_1/c", "primitive_cell_Å": ["5.1136 0.0000 -0.0068", "0.0000 5.1816 0.0000", "-0.8647 0.0000 5.2237"], "supercell_matrix": [[-1, 2, -1], [1, 2, 1], [2, -1, -1]], "nearest_image_Å": 12.4}, "run_times": ["a rough start in PBEsol or PBEsol+U, an HSE06 relaxation, and the couplings in HSE06 and then in the three other methods, in VASP (144 atoms): 7,171 s on 16 vCPUs (AMD EPYC)."]}